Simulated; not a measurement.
{"formula": "NaEuCoH6", "space_group": "F-43m", "property": "orbital make-up of the electronic states", "method": {"name": "r²SCAN, with Löwdin's projections of the states", "program": "our DFT code", "known_error": "In our tests on 61 crystals, our DFT code and VASP agreed within 0.05 eV on a centre and 1 point on a share nine times in ten, but another choice of orbitals often changes a share by 10 to 60% of itself, and typically moves a centre by 0.1 eV, or by 0.3 for an early metal's d and 0.7 for a metal's p."}, "notes": ["Our DFT code projects the states on free atoms' orbitals, made orthogonal by Löwdin's method, and our own script averages over energy, so counts and shares are approximate.", "A shell's centre is the mean energy of the middle 80% of its filled states, over all its element's atoms, and its marks are the means around their 10% and 90% points. Its count includes its share of the bonds, so a formally empty shell has one too.", "Energies are from the Fermi level, and states are counted down to −12 eV, or −17 for Eu 5d. A shell may have gaps between its marks, so its centre is a mean and needn't be a level. Weight in a distant band can pull a mark far out, and the centre too.", "Densities of states are of both spins, and are converged to about 5%, except beside narrow peaks and in dips. Those at the Fermi level are averaged over about 0.1 eV, so beside a steep edge they take in its tail.", "Most metals' empty p shells aren't projected on, so their neighbours' counts and shares take in part of that weight.", "The d shell of Eu is wide enough to take in part of the neighbours' states, so its weight in the filled states and at the Fermi level can be too high.", "These states are calculated without spin–orbit coupling, which would split Eu 4f.", "The remaining notes are on the crystal's structure and ground state.", "r²SCAN can make the volume of a compound of divalent Eu 5% too small.", "r²SCAN can choose the wrong magnetic order in a metal."], "caution": "Some of these results are doubtful; see the notes after them.", "values": {"filled_shells": {"Eu 5d": {"electrons_per_atom": 1.5, "centre_eV": -4.7, "lower_mark_eV": -6.9, "upper_mark_eV": -2.8}, "Eu 4f": {"electrons_per_atom": 6.9, "centre_eV": -0.12, "lower_mark_eV": -0.2, "upper_mark_eV": 0.0}, "Co 3d": {"electrons_per_atom": 7.9, "centre_eV": -2.96, "lower_mark_eV": -5.3, "upper_mark_eV": -2.3}, "H 1s": {"electrons_per_atom": 1.2, "centre_eV": -4.91, "lower_mark_eV": -7.4, "upper_mark_eV": -3.9}}, "states_at_the_fermi_level_per_eV_per_atom": 0.17, "mean_states_per_eV_per_atom_in_ranges_from_the_fermi_level": {"−1.5 to 0 eV": 0.52, "−0.3 to 0 eV": 2.59, "0 to 0.3 eV": 0.044, "0 to 1.5 eV": 0.13}, "shares_at_the_fermi_level_percent": {"Eu 4f": 96, "Co 3d": 2, "Eu 5d": 1, "H 1s": 1}, "states_at_the_fermi_level_per_eV_per_atom_of_its_element": {"Eu 5d": 0.013, "Eu 4f": 1.46, "Co 3d": 0.035, "H 1s": 0.002}}, "structure": {"cell": {"a": 7.095}, "sites": [["Na", "4a", 0, 0, 0], ["Eu", "4b", 0.5, 0.5, 0.5], ["Co", "4c", 0.25, 0.25, 0.25], ["H", "24g", 0.032, 0.25, 0.25]], "relaxed_in": "r²SCAN", "starting_structure": "a calculated one, made by putting other elements into a structure from the Materials Project or the Crystallography Open Database and relaxing it with the learned potential PET-OMat"}, "ground_state": {"method": "r²SCAN", "program": "our DFT code", "energy_above_hull_meV_per_atom": 0, "magnetic_order": "ferromagnetic"}, "notes_on_the_results": {"notes": ["Averaged over about 0.1 eV, the curve that gives the ranges' means has 1.519 at its own Fermi level, so the figures at the Fermi level depend much on how the states are smeared and sampled.", "Within 1.5 eV of the Fermi level the density of states, per eV and atom and averaged over about 0.1 eV, is highest (3.18) at −0.10 eV. It stays above half of that from −0.23 to −0.03 eV. Unaveraged, it is under 0.002, as in a gap or a very light band, from about −2.32 to −0.32 eV.", "The remaining notes are on the crystal's structure and ground state.", "r²SCAN puts europium's filled 4f states too high, which often closes a gap, and then makes its magnetic order unreliable. In that functional the crystal's electrons nearly fill whole bands, so the real one may well be a semiconductor."]}, "run_times": {"this_property": ["Our DFT code, r²SCAN single point with density of states (9 atoms, 9×9×9 k-mesh, 16×16×16 k-mesh for the density of states, spin-polarised): 16 s on 16 vCPUs (AMD EPYC)."]}}